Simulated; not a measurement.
{"formula": "Ni2PtSi4", "space_group": "R-3m", "property": "orbital make-up of the electronic states", "method": {"name": "r²SCAN, with Löwdin's projections of the states", "program": "our DFT code", "known_error": "In our tests on 61 crystals, our DFT code and VASP agreed within 0.05 eV on a centre and 1 point on a share nine times in ten, but another choice of orbitals often changes a share by 10 to 60% of itself, and typically moves a centre by 0.1 eV, or by 0.3 for an early metal's d and 0.7 for a metal's p."}, "notes": ["Our DFT code projects the states on free atoms' orbitals, made orthogonal by Löwdin's method, and our own script averages over energy, so counts and shares are approximate.", "A shell's centre is the mean energy of the middle 80% of its filled states, over all its element's atoms, and its marks are the means around their 10% and 90% points. Its count includes its share of the bonds, so a formally empty shell has one too.", "Energies are from the Fermi level, and states are counted down to −12 eV, or −17 for Si 3p. A shell may have gaps between its marks, so its centre is a mean and needn't be a level. Weight in a distant band can pull a mark far out, and the centre too.", "Densities of states are of both spins, and are converged to about 5%, except beside narrow peaks and in dips. Those at the Fermi level are averaged over about 0.1 eV, so beside a steep edge they take in its tail.", "The rest of the states lies in shells that aren't named, such as most elements' outer s, or in no orbital, as between the atoms. Most metals' empty p shells aren't projected on, so their neighbours' counts and shares take in part of that weight.", "These states are calculated without spin–orbit coupling, which would split Pt 5d."], "structure": {"cell": {"a": 3.668, "c": 24.449}, "sites": [["Ni", "6c", 0, 0, 0.1029], ["Pt", "3a", 0, 0, 0], ["Si", "6c", 0, 0, 0.1964], ["Si", "6c", 0, 0, 0.3911]], "relaxed_in": "r²SCAN", "starting_structure": "a calculated one from the Alexandria database"}, "values": {"filled_shells": {"Ni 3d": {"electrons_per_atom": 8.9, "centre_eV": -3.24, "lower_mark_eV": -5.3, "upper_mark_eV": -1.8}, "Pt 5d": {"electrons_per_atom": 9.0, "centre_eV": -4.26, "lower_mark_eV": -6.6, "upper_mark_eV": -2.1}, "Si 3p": {"electrons_per_atom": 2.8, "centre_eV": -4.65, "lower_mark_eV": -9.2, "upper_mark_eV": -1.1}}, "states_at_the_fermi_level_per_eV_per_atom": 0.25, "mean_states_per_eV_per_atom_in_ranges_from_the_fermi_level": {"−1.5 to 0 eV": 0.35, "−0.3 to 0 eV": 0.26, "0 to 0.3 eV": 0.25, "0 to 1.5 eV": 0.24}, "shares_at_the_fermi_level_percent": {"Si 3p": 50, "Ni 3d": 23, "Pt 5d": 11, "the rest": 16}, "states_at_the_fermi_level_per_eV_per_atom_of_its_element": {"Ni 3d": 0.2, "Pt 5d": 0.2, "Si 3p": 0.22}}, "ground_state": {"method": "r²SCAN", "program": "our DFT code", "energy_above_hull_meV_per_atom": 2, "magnetic_order": "none"}, "notes_on_the_results": {"notes": ["Within 1.5 eV of the Fermi level the density of states, per eV and atom and averaged over about 0.1 eV, is highest (0.50) at the lower end of that range. Within 1.5 eV of the Fermi level it is lowest (0.20) at +0.90 eV."]}, "run_times": {"this_property": ["Our DFT code, r²SCAN single point with density of states (7 atoms, 11×11×11 k-mesh, 21×21×21 k-mesh for the density of states): 20 s on 16 vCPUs (AMD EPYC)."]}}